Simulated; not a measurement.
{"formula": "PbSe", "space_group": "Fm-3m", "property": "pair of antisites", "of": {"defect": "Pb and Se on each other's sites", "charge": 0}, "method": {"name": "r²SCAN+rVV10 supercell, relaxed in a fixed cell", "program": "dft", "known_error": "It wasn't checked against measurement; in seven tests a larger cell changed it by up to 0.34 eV, and may change it by more where the two atoms aren't neighbours or leave their sites."}, "notes": ["Two nearby atoms of unlike elements, from among Pb and Se, were exchanged in a supercell of 64 atoms that repeats every 12.3 Å, and all atoms were relaxed in the fixed cell.", "Only the neutral defect was calculated, though in a crystal with a gap a charged one may cost less.", "The values leave out spin–orbit coupling.", "The remaining notes are on the crystal's structure and ground state.", "Without spin–orbit coupling, the gap in r²SCAN+rVV10 of a compound of Pb, Bi or Po can be far wider than the real one, as it is in PbTe and Bi₂Te₃.", "With spin–orbit coupling a gap in r²SCAN+rVV10 is usually too narrow, so it needn't be nearer the real one than the gap without."], "caution": "Some of these results are doubtful; see the notes after them.", "structure": {"cell": {"a": 6.14}, "sites": [["Pb", "4a", 0, 0, 0], ["Se", "4b", 0.5, 0.5, 0.5]], "relaxed_in": "r²SCAN+rVV10", "starting_structure": "a measured one from the Crystallography Open Database"}, "values": {"energy_to_exchange_two_nearby_atoms_eV": 3.96}, "ground_state": {"method": "r²SCAN+rVV10", "program": "dft", "energy_above_hull_meV_per_atom": 0, "magnetic_order": "none"}, "notes_on_the_results": {"notes": ["The pair is Pb–Se (3.07 Å), whose exchange takes 3.96 eV.", "The mean distance to the atoms that were nearest to each site goes from 3.07 to 3.13 Å with Se on Pb's site and from 3.07 to 3.13 Å with Pb on Se's site. The only distance that shortens by 0.4 Å or more, to under 3.6 Å, is Pb–Se, from 3.07 to 2.59 Å.", "The crystal's gap in r²SCAN+rVV10 is 0.57 eV, and the swap leaves no level deep in it, and no free electrons or holes.", "A learned potential (PET-OMat) gave DFT its first guess, and found no other low minimum by pushing the atoms around this pair, leaving aside any in which it goes back. The relaxation kept any symmetry that the pair has, which may be all that stops its atoms from going back.", "The remaining notes are on the crystal's structure and ground state.", "An estimate puts this formula's other structure higher. It rests on a stored DFT result in the DFT code's r²SCAN+rVV10."]}, "run_times": {"this_property": ["The learned potential PET-OMat, relaxations of a supercell with an antisite pair (64 atoms, 1 defect position): 29 s on 16 vCPUs (Intel Xeon).", "r²SCAN+rVV10 relaxation in a fixed cell, 2 runs (64 atoms, 2×2×2 k-mesh): 3.4 min (4 steps) and 9.3 min (6 steps) on 16 vCPUs.", "r²SCAN+rVV10 single point, 3 runs (64 atoms): from 3.3 min (3×3×3 k-mesh) to 6.7 min (2×2×2 k-mesh, spin-polarised) on 16 vCPUs, summing to 15 min.", "r²SCAN+rVV10 single point, 2 runs (2 atoms): 2 s (864 k-points) and 4 s (256 k-points) on 4 vCPUs (Intel Xeon).", "Together these used 7.5 vCPU-hours.", "Its runs, timed or not, include those on the perfect crystal."]}}